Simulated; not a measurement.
{"conductor": "TiAl (L10)", "space_group": "P4/mmm (123)", "shape": "a free-standing wire along [001]", "atoms_in_the_bare_cut's_repeat": "Al9Ti9", "nominal_diameter_nm_at_r²SCAN's_lattice": 0.95, "series": ["The wires of TiAl (L10) along [001]"], "about": "The ballistic conductance counts the channels that are open along the current, with the atoms at rest. It's the most that this perfect periodic structure could pass, with ideal contacts, and isn't a resistivity: a real line conducts far less once it's longer than a mean free path, and roughness can scatter its surface's states most.", "method": "Plane-wave PAW DFT in VASP, in r²SCAN, PBEsol and RPBE, at 450 eV, with the datasets Al and Ti_pv, about 11 Å of vacuum and no dipole correction. The structure is r²SCAN's, and in PBEsol and RPBE it's scaled evenly to that method's own bulk volume, without being relaxed again. The self-consistent run, which gives the work function, has a Gaussian smearing of 0.06 eV, and k-points that span 60 Å or more. In its fixed potential we took the bands and their slopes at 48 k-points in r²SCAN, on a mesh that is 3 times as fine near the Fermi level. Our own script then continued each level linearly across its cell of that mesh, found the chemical potential at 300 K, and averaged the number of open channels over the electrons' energies. The bulk's values are calculated likewise, along the same direction. The nominal diameter and cross-section are those of a cylinder that holds the conductor's atoms at the bulk's mean volume for an atom. The excess energy is at 0 K, over as much of the bulk crystal as its atoms make. 1 fΩ m² is 10⁻¹⁵ Ω m², and one quantum is 77.5 µS.", "structure_found_by": "Of the round cuts of about this diameter through the crystal, we took the one that breaks the fewest bonds for its girth and keeps near the formula, by a count of bonds and not by DFT. It keeps r²SCAN's bulk lattice along its axis, in the shortest repeat. PBEsol relaxed all its atoms, both as cut and from a shaken start with no symmetry. The shaken one ended no lower, to within 7 meV, so r²SCAN then relaxed the other. Longer repeats and other packings weren't searched, so it needn't be the lowest form, and a real wire might reconstruct or break up. r²SCAN's relaxation has 0.1 eV of smearing, and k-points that span 80 Å or more. With those it also tried a start with parallel moments and one with mixed signs. The cell is 0.688 eV lower with moments, so it was relaxed again with them, and the other methods start from those. Each method's final run also started from larger moments, whose state is taken, with no further relaxation, if it's over 3 meV lower. r²SCAN was also searched again with its final run's settings, from parallel and mixed moments, and the lowest settled state is taken if it's over 3 meV lower, in that method alone and with no further relaxation. A gain of under 30 meV must also pass 3 meV on denser k-points. Another magnetic order may be lower still.", "tests": "Our sums gave free electrons' exact conductance within 1% in one, two and three dimensions, but they can miscount at a node or a small gap, usually upwards, unless the mesh there is very fine. Several metals' bulk conductances are within about 1% of those that a second code, our DFT code, gave by another method, and CoSi's and CuAl2's within 3%. A finer mesh moved most tested bulks' by at most about 1%. In six wires, of Cu, Ru, Mo, NiAl, CoSi and NbAs, a cutoff of 600 eV, 5 Å more vacuum or denser k-points in the self-consistent run moved r²SCAN's conductance by at most 1.3%, its excess energy by 0.2% and its work function by 0.09 eV (2%). Two other settings matter more. ", "lab_check": "The conductance hasn't been checked against measurements. The work functions missed our check, on 24 clean faces of ten elements, in films of 1.5 nm or more, against Derry, Kern and Worth's recommended values (as arXiv:1902.07811 quotes them). On average r²SCAN's were 0.28 eV (5.9%) off, PBEsol's 0.20 eV (4.2%) and RPBE's 0.41 eV (8.7%), mostly too low, where our mark was 5%. Their changes between faces were 38 to 43% off, against a mark of 35%, though about 89% had the right sign.", "doubts": ["Its planes and directions are indexed in the four-atom, face-centred cell.", "Some of these results are doubtful; see the notes after them."], "results": {"r²SCAN": {"ballistic_conductance_along": {"[001]": {"in_quanta_of_2e2_over_h": 2.76, "per_area_of_the_cross_section_per_fOhm_m2": 0.301, "the_bulk's_per_fOhm_m2": 0.711, "over_the_bulk's": 0.423, "quanta_with_the_chemical_potential_shifted_by_eV": {"-0.2": 4.07, "-0.1": 2.95, "+0.1": 2.96, "+0.2": 4.61}, "percent_in_the_up_spin": 37, "conductivity_over_the_bulk's_if_all_states_had_one_lifetime": 0.247}}, "density_of_states_at_the_chemical_potential_per_eV_and_atom_of_the_conductor": 0.395, "the_bulk's_density_of_states": 0.778, "work_function_eV": 3.81, "excess_energy_eV_per_atom": 0.865, "excess_energy_per_nominal_surface_J_m2": 2.05, "moments_in_the_atoms'_spheres_muB": {"least": -0.24, "most": 1.32, "sum": 5.67}}, "PBEsol": {"lengths_scaled_by": 0.9942, "ballistic_conductance_along": {"[001]": {"in_quanta_of_2e2_over_h": 4.41, "per_area_of_the_cross_section_per_fOhm_m2": 0.486, "the_bulk's_per_fOhm_m2": 0.742, "over_the_bulk's": 0.655, "quanta_with_the_chemical_potential_shifted_by_eV": {"-0.2": 4.01, "-0.1": 3.79, "+0.1": 4.14, "+0.2": 3.27}, "percent_in_the_up_spin": 47, "conductivity_over_the_bulk's_if_all_states_had_one_lifetime": 0.299}}, "density_of_states_at_the_chemical_potential_per_eV_and_atom_of_the_conductor": 0.99, "the_bulk's_density_of_states": 0.891, "work_function_eV": 3.8, "excess_energy_eV_per_atom": 0.903, "excess_energy_per_nominal_surface_J_m2": 2.17, "moments_in_the_atoms'_spheres_muB": {"least": -0.12, "most": 0.92, "sum": 3.17}}, "RPBE": {"lengths_scaled_by": 1.0112, "ballistic_conductance_along": {"[001]": {"in_quanta_of_2e2_over_h": 4.0, "per_area_of_the_cross_section_per_fOhm_m2": 0.426, "the_bulk's_per_fOhm_m2": 0.716, "over_the_bulk's": 0.595, "quanta_with_the_chemical_potential_shifted_by_eV": {"-0.2": 4.27, "-0.1": 3.56, "+0.1": 3.37, "+0.2": 2.97}, "percent_in_the_up_spin": 49, "conductivity_over_the_bulk's_if_all_states_had_one_lifetime": 0.312}}, "density_of_states_at_the_chemical_potential_per_eV_and_atom_of_the_conductor": 0.809, "the_bulk's_density_of_states": 0.905, "work_function_eV": 3.69, "excess_energy_eV_per_atom": 0.772, "excess_energy_per_nominal_surface_J_m2": 1.79, "moments_in_the_atoms'_spheres_muB": {"least": -0.02, "most": 1.11, "sum": 4.73}, "another_state_of_the_spins": {"from": "the relaxation's own state, so the values above are from larger starting moments", "the_cell's_energy_over_the_state_above_eV": 0.01, "moments_muB": {"least": -0.06, "most": 1.05, "sum": 3.91}, "check": "With k-points that span 150 Å, starting from larger moments lowered the cell by 11.76 meV at best, perhaps in another state. That is over 3 meV, so the lower state is taken.", "conductance_per_area_per_fOhm_m2": {"[001]": 0.371}}}}, "agreement_on_the_conductance_per_area": {"[001]": {"range_across_methods_as_percent_of_their_mean": 46, "it_is": "below the bulk's in every method"}}, "inside_the_wire": {"about": "In r²SCAN. The shares of the conductance along [001] weigh each state by its projections on the atoms' spheres, which favour d orbitals.", "a_bond_joins_atoms_of_the_ideal_cut_within_A": 3.37, "percent_of_the_bulk's_bonds_lost": 30, "mean_change_in_a_bond's_length_percent": -2.0, "widest_distance_across_between_nuclei_A": 8.5, "percent_of_atoms_that_lost_a_bond": 78, "percent_of_the_conductance_on_those": 85}, "structure_in_r²SCAN": {"repeat_A": [[4.0631, 0.0, 0.0]], "currents'_directions": {"[001]": [1.0, 0.0, 0.0]}, "atoms_A": [["Al", 0.0, 4.654, 7.683], ["Ti", 2.032, 6.059, 9.1], ["Ti", 2.032, 3.334, 9.089], ["Al", 0.0, 4.702, 10.474], ["Ti", 2.032, 6.0, 6.261], ["Al", 0.0, 7.466, 7.803], ["Ti", 2.032, 3.209, 6.339], ["Al", 0.0, 7.422, 10.601], ["Al", 0.0, 1.887, 7.717], ["Ti", 2.032, 6.023, 11.85], ["Al", 0.0, 1.956, 10.568], ["Ti", 2.032, 3.353, 11.858], ["Al", 0.0, 4.608, 5.02], ["Ti", 2.032, 8.682, 9.257], ["Ti", 2.032, 0.826, 9.174], ["Al", 0.0, 7.387, 5.078], ["Ti", 2.032, 8.673, 6.454], ["Al", 0.0, 4.658, 13.118]], "their_moments_muB": [0.0, -0.24, 0.4, -0.01, 0.3, -0.03, 0.89, -0.02, -0.04, 0.31, -0.03, 0.58, -0.02, 1.2, 1.12, -0.02, 1.31, -0.03]}, "notes_on_the_results": {"doubts": ["It has moments in r²SCAN, unlike the bulk in these runs. r²SCAN tends to overestimate a metal's moments, so they may be too large or spurious.", "In r²SCAN a start from larger moments didn't settle or gave no result.", "In RPBE two starts ended in different states of the spins. "]}, "run_times": ["r²SCAN relaxation of a bulk crystal, in VASP (2 atoms): 24 s on 16 vCPUs (AMD EPYC).", "r²SCAN bands of a bulk crystal, in VASP (2 atoms): 629 s on 16 vCPUs (Intel Xeon).", "PBEsol relaxation of a bulk crystal, in VASP, 2 runs (2 atoms): 21 to 22 s each on 16 vCPUs (AMD EPYC).", "PBEsol bands of a bulk crystal, in VASP (2 atoms): 284 s on 16 vCPUs (AMD EPYC).", "RPBE relaxation of a bulk crystal, in VASP, 2 runs (2 atoms): 9 to 23 s each on 16 vCPUs (AMD EPYC).", "RPBE bands of a bulk crystal, in VASP (2 atoms): 62 s on 16 vCPUs (AMD EPYC).", "PBEsol relaxation of a wire, in VASP, 2 runs (18 atoms): 181 to 275 s each on 32 vCPUs (AMD EPYC).", "r²SCAN relaxation of a wire, in VASP, 2 runs (18 atoms): 921 to 981 s each on 32 vCPUs (AMD EPYC, Intel Xeon).", "r²SCAN single point of a wire, in VASP, 5 runs (18 atoms): 306 to 3,370 s each on 32 vCPUs (AMD EPYC, Intel Xeon).", "r²SCAN relaxation of a wire, in VASP, which ended unfinished (18 atoms): 1,670 s on 32 vCPUs (AMD EPYC).", "r²SCAN bands of a wire, in VASP (18 atoms): 1,770 s on 32 vCPUs (AMD EPYC).", "r²SCAN single point of a bulk crystal, in VASP (2 atoms): 54 s on 16 vCPUs (Intel Xeon).", "PBEsol bands of a wire, in VASP (18 atoms): 1,113 s on 32 vCPUs (AMD EPYC).", "PBEsol single point of a wire, in VASP (18 atoms): 308 s on 32 vCPUs (AMD EPYC).", "PBEsol single point of a bulk crystal, in VASP (2 atoms): 18 s on 16 vCPUs (AMD EPYC).", "RPBE bands of a wire, in VASP, 2 runs (18 atoms): 904 to 978 s each on 32 vCPUs (AMD EPYC).", "RPBE single point of a wire, in VASP, 4 runs (18 atoms): 347 to 450 s each on 32 vCPUs (AMD EPYC, Intel Xeon).", "RPBE single point of a bulk crystal, in VASP (2 atoms): 15 s on 16 vCPUs (AMD EPYC)."]}